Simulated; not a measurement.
{"property": "binding energies and charge levels of a defect pair", "host": "monoclinic ZrO₂", "formula": "ZrO2", "space_group": "P2_1/c", "defect": "Si on a site of Zr next to an interstitial H", "symbol": "Si_Zr–H_i", "method": "The defects' values and the gaps are calculated by DFT, and not measured. The main ones are the hybrid HSE06's, with PBE0's and r²SCAN's beside them where those were obtained. The program is the DFT code, a plane-wave PAW code, at 420 eV, with one mean-value k-point in each supercell. In every functional the cell is held at r²SCAN's lattice, and the host's sites and the distances between them are r²SCAN's. At each charge r²SCAN relaxed many starts in the small cell (sites, bonds made or broken, spins and random moves), and the best of those in the main cell. HSE06 then relaxed the best few at the charges that might be stable, with further starts where a carrier might settle on one atom. PBE0, whose gap is wider, relaxed HSE06's lowest states again. Charged cells have Kumagai and Oba's correction (Phys. Rev. B 89, 195205), by our own code, with the static permittivity. Band edges are the perfect crystal's in the same functional, a hybrid's from a coarse mesh plus r²SCAN's change to a fine one, and they aren't shifted to the measured gap. A hybrid's band edges have the atoms where its own relaxed perfect supercell has them. As a check of the size, r²SCAN's lowest structures were relaxed again in the large cell. There is no spin–orbit coupling, dispersion term or vibrational energy. Each run's spin is collinear and fixed. Open shells with no net spin were tried only on dangling bonds in a covalent crystal, or where some moments had turned over by themselves. Holes on separate anions were mostly tried only with parallel spins, so their net spin is undecided.", "known_error": "Against 60 measured levels of pairs, most of them in Si and none a deep one in an oxide, this method's HSE06 missed by 0.09 eV on average and by at most 0.42, so close levels or spins may be in the wrong order, and 14 of the 60 came out metastable or at or beyond a band's edge. Against 18 measured binding energies HSE06 missed by 0.21 eV on average and by at most 0.74, nearly always binding too strongly. Other functionals' values weren't checked against measurements. Levels in wide-gap oxides and nitrides are probably less sure, since they move with the share of exact exchange. The large cell moved about 95% of r²SCAN's levels and bindings by 0.09 eV or less, though it tends to move a layered host's further. Searching 61 defects again, with three times the random moves, found a lower state in HSE06 for 5 of them, by 0.2 to 0.5 eV, and at 7 of 183 stable charges.", "definitions": "The two parts are nearest neighbours of their kinds of site, and an interstitial lies beside its partner or on an atom beside it. A binding energy is the separate parts' energy less the pair's, so it's positive where they attract. At a fixed charge the parts share it in the cheapest way that their counted states allow, which may leave a hole (h⁺) or an electron (e⁻) to the crystal. At a given Fermi level each has its own stable charge, and electrons come and go at that level. A neutral defect is the lowest of its neutral state and its charged ones with their carriers given to the crystal, at the band's edge or self-trapped. Each charge has the lowest sites, shape and spin that were found for it, so a level may join states on unlike sites. Levels are thermodynamic. Stable charges, structures and unlabelled values are HSE06's. A level at or just beyond an edge is of a localised state, and may lie inside the real gap, above all where HSE06's is too narrow. Another functional's values are for the same charges, from its own valence band, and may lie outside its own gap. They're left out where no such state was obtained in it, or its lowest isn't counted. A state isn't counted if a carrier has over 30% of its weight spread on the far half of the atoms, so shallow, hydrogen-like levels are missing, and such a donor or acceptor shows as charged across the gap. Nor is one in which the host breaks down at an extreme charge, by joining its anions with more holes than the parts bring or by further atoms leaving their sites, though most that have a milder charge's shape do count, as do most pairs with v_O at +2. Such states weren't searched in full. A state's energy is its cell's less the perfect cell's, with its electrons exchanged at the valence band's top and no reservoir for its atoms. Its nearest atoms are in Å from its middle. An atom's moment is the spin in its share of the cell, which can be a neighbour's dangling bond's. A small v is a vacancy.", "notes_with_values_in_HSE06_unless_they_name_another_method": ["Some of these results are doubtful; see the notes after them."], "band_gap_eV": {"HSE06": 5.29, "PBE0": 6.04, "r2SCAN": 4.16}, "binding_energies": {"at_fixed_charge": [{"reaction": "Si_Zr(0) + H_i(+1) → Si_Zr–H_i(+1)", "binding_eV": {"HSE06": 0.76, "PBE0": 0.76, "r2SCAN": 0.66, "r2SCAN_in_the_large_cell": 0.65}}, {"reaction": "Si_Zr(0) + H_i(-1) → Si_Zr–H_i(-1)", "binding_eV": {"HSE06": 1.74, "PBE0": 1.75, "r2SCAN": 1.65, "r2SCAN_in_the_large_cell": 1.62}}], "by_fermi_level_in_HSE06": [{"fermi_level": "the host's own trapped hole's", "reaction": "Si_Zr(+1) + H_i(+1) + e⁻ → Si_Zr–H_i(+1)", "binding_eV": {"HSE06": 0.17}}, {"fermi_level": "mid-gap", "reaction": "Si_Zr(0) + H_i(+1) → Si_Zr–H_i(+1)", "binding_eV": {"HSE06": 0.76}}, {"fermi_level": "the conduction band's bottom", "reaction": "Si_Zr(-2) + H_i(-1) → Si_Zr–H_i(-1) + 2 e⁻", "binding_eV": {"HSE06": 0.8}}], "between_neutral_defects_in_HSE06": {"binding_eV": {"HSE06": 1.07}, "with_their_carriers_in_the_crystal": []}}, "stable_charges_in_HSE06": [1, -1], "charge_transition_levels": [{"transition": "(+1/-1)", "above_valence_band_eV": {"HSE06": 3.54, "PBE0": 3.92, "r2SCAN": 2.73, "r2SCAN_in_the_large_cell": 2.74}, "below_conduction_band_in_HSE06_eV": 1.74}], "levels_of_metastable_charges_between": [{"transition": "(+1/0)", "above_valence_band_eV": {"HSE06": 4.73, "r2SCAN": 3.82}, "below_conduction_band_in_HSE06_eV": 0.56}, {"transition": "(0/-1)", "above_valence_band_eV": {"HSE06": 2.36, "r2SCAN": 1.65}, "below_conduction_band_in_HSE06_eV": 2.93}], "parts_alone": {"Si_Zr": {"stable_charges_in_HSE06": [1, 0, -1, -2], "charge_transition_levels": [{"transition": "(+1/0)", "above_valence_band_eV": {"HSE06": 0.79, "PBE0": 1.18, "r2SCAN": 0.15, "r2SCAN_in_the_large_cell": 0.14}, "below_conduction_band_in_HSE06_eV": 4.5}, {"transition": "(0/-1)", "above_valence_band_eV": {"HSE06": 4.77, "PBE0": 5.15, "r2SCAN": 3.94, "r2SCAN_in_the_large_cell": 3.98}, "below_conduction_band_in_HSE06_eV": 0.51}, {"transition": "(-1/-2)", "above_valence_band_eV": {"HSE06": 4.86, "PBE0": 5.26, "r2SCAN": 4.2, "r2SCAN_in_the_large_cell": 4.2}, "below_conduction_band_in_HSE06_eV": 0.42}]}, "H_i": {"stable_charges_in_HSE06": [1, -1], "charge_transition_levels": [{"transition": "(+1/-1)", "above_valence_band_eV": {"HSE06": 4.03, "PBE0": 4.42, "r2SCAN": 3.23, "r2SCAN_in_the_large_cell": 3.23}, "below_conduction_band_in_HSE06_eV": 1.25}], "levels_of_metastable_charges_between": [{"transition": "(+1/0)", "above_valence_band_eV": {"HSE06": 5.04}, "below_conduction_band_in_HSE06_eV": 0.24}, {"transition": "(0/-1)", "above_valence_band_eV": {"HSE06": 3.02}, "below_conduction_band_in_HSE06_eV": 2.27}]}}, "states": [{"method": "HSE06", "charge": 1, "stable_for_fermi_levels_eV": [0.0, 3.54], "net_spin_μB": 0, "structure": "One H lies between the sites, with 1 O at 0.98 Å. One Si lies 0.89 Å from a 7-fold site of Zr, with 4 O at 1.62 to 1.68 Å. Those two atoms are 2.31 Å apart.", "energy_eV": {"HSE06": 3534.824}, "of_which_Kumagai_Oba_correction_eV": -0.049, "nearest_atoms": ["H -0.20 -0.94 -0.63", "Si 0.20 0.94 0.63", "O -0.93 -1.19 -1.24", "O 0.82 1.94 -0.49", "O 1.01 -0.47 0.48", "O 0.75 1.36 2.12", "O -1.39 1.36 0.98", "O -1.55 -1.37 1.48", "O 1.83 -1.54 -2.13", "Zr 0.14 -2.71 -2.52", "O 0.90 -3.32 -0.56", "Zr -2.55 -2.25 -0.20", "Zr 2.24 -0.08 2.44", "O -1.51 1.55 -1.68", "Zr -0.72 2.66 2.89"], "next_state_found": {"method": "HSE06", "higher_by_eV": {"HSE06": 0.34}, "net_spin_μB": 0, "structure": "One Si lies 0.64 Å from a 7-fold site of Zr, with 5 O at 1.71 to 1.80 Å. One H lies between the sites, with 1 O at 0.97 Å. Those two atoms are 2.32 Å apart."}}, {"method": "HSE06", "charge": 0, "stable_for_fermi_levels_eV": null, "net_spin_μB": 1, "structure": "One Si lies 0.80 Å from a 7-fold site of Zr, with 3 O at 1.63 to 1.65 Å, 1 H at 1.94 Å and 1 Zr at 2.87 Å. One H lies between the sites, with 1 O at 1.00 Å. Those two atoms are 1.94 Å apart. Its largest moments, in μB, are 0.39 on Si and 0.23 on H.", "energy_eV": {"HSE06": 3539.552}, "of_which_Kumagai_Oba_correction_eV": 0}, {"method": "HSE06", "charge": -1, "stable_for_fermi_levels_eV": [3.54, 5.29], "net_spin_μB": 0, "structure": "One Si lies 0.80 Å from a 7-fold site of Zr, with 1 H at 1.41 Å, 3 O at 1.63 to 1.65 Å and 1 Zr at 2.87 Å. One H lies between the sites, with 1 Si at 1.41 Å and 4 O at 2.07 to 2.32 Å. Those two atoms are 1.41 Å apart.", "energy_eV": {"HSE06": 3541.907}, "of_which_Kumagai_Oba_correction_eV": 0.196, "nearest_atoms": ["Si -0.64 0.21 -0.20", "H 0.64 -0.21 0.20", "O -1.16 1.44 0.73", "O -1.76 -0.99 -0.25", "O -0.77 0.71 -1.77", "O 0.89 -1.70 1.62", "O 1.34 1.17 1.85", "O 1.35 -1.75 -1.29", "O 1.83 1.25 -1.16", "Zr -2.50 -0.51 -2.27", "Zr 2.32 -2.61 0.44"]}, {"method": "HSE06", "charge": -2, "stable_for_fermi_levels_eV": null, "net_spin_μB": 1, "structure": "One Si lies 0.73 Å from a 7-fold site of Zr, with 3 O at 1.65 to 1.67 Å. One H lies between the sites, with 3 Zr at 1.96 to 2.33 Å and 3 O at 2.12 to 2.21 Å. Those two atoms are 3.01 Å apart. Its largest moments, in μB, are 0.61 on Si.", "energy_eV": {"HSE06": 3548.372}, "of_which_Kumagai_Oba_correction_eV": 0.521}, {"method": "HSE06", "charge": -3, "stable_for_fermi_levels_eV": null, "net_spin_μB": 0, "structure": "One Si lies 0.60 Å from a 7-fold site of Zr, with 3 O at 1.74 to 1.79 Å. One H lies between the sites, with 2 Zr at 1.94 to 2.01 Å and 4 O at 2.17 to 2.32 Å. Those two atoms are 2.78 Å apart.", "energy_eV": {"HSE06": 3553.248}, "of_which_Kumagai_Oba_correction_eV": 1.014}], "search": {"charges_tried": [-3, -2, -1, 0, 1], "r2SCAN_relaxations_in_the_small_cell": 360, "r2SCAN_relaxations_in_the_main_cell": 30, "HSE06_relaxations": 17}, "host_crystal": {"lattice": "relaxed in r²SCAN", "primitive_cell_Å": ["5.1540 0.0000 -0.0098", "0.0000 5.2256 0.0000", "-0.8618 0.0000 5.2606"], "atoms_Å": ["Zr 0.9036 0.2201 1.5249", "Zr 3.3885 5.0055 3.7259", "Zr 3.8195 2.8328 1.0956", "Zr 0.4727 2.3927 4.1552", "O -0.1904 3.8812 2.7459", "O 4.4826 1.3444 2.5049", "O 4.0516 1.2684 5.1352", "O 0.2405 3.9572 0.1156", "O 1.6574 0.8734 3.4432", "O 2.6348 4.3522 1.8076", "O 2.2039 3.4861 4.4379", "O 2.0883 1.7394 0.8129"], "static_permittivity_in_r2SCAN_xx_yy_zz": [22.5, 21.0, 16.8], "supercells": {"small": {"atoms": 72, "nearest_image_Å": 9.6}, "main": {"atoms": 144, "nearest_image_Å": 12.5, "matrix": [[-1, -2, -1], [1, -2, 1], [-2, 1, 1]], "k_point": [0.23, -0.23, 0.208]}, "large": {"atoms": 288, "nearest_image_Å": 16}}}, "notes_on_the_results": {"notes_with_values_in_HSE06_unless_they_name_another_method": ["The perfect crystal may itself gain by joining two O atoms where the Fermi level is near the valence band, so values there may be those of a metastable host.", "Si_Zr(-2) has more electrons than such parts usually hold, near the conduction band, so some may be the host's own.", "The search of Si_Zr–H_i went no further than +1, though its parts alone reach +2 in all, so near the valence band a level may be missing and the binding too weak.", "In HSE06 the host traps a hole by itself, 0.21 eV from the band's edge, so a further one that a defect holds no more than 0.05 eV deeper isn't counted."]}, "run_times": ["search of many r²SCAN relaxations, four at a time, in the small cell, 8 runs (72 to 73 atoms): 600 to 1,767 s each on 16 vCPUs (AMD EPYC).", "r²SCAN relaxation, in the main cell, 31 runs: 39 to 309 s each on 8 vCPUs (AMD EPYC, Intel Xeon).", "HSE06 band edges, in the primitive cell (12 atoms): 15 s on 32 vCPUs (AMD EPYC).", "r²SCAN band edges, in the primitive cell, 2 runs (12 atoms): 4 to 33 s each on 32 vCPUs (AMD EPYC).", "HSE06 relaxation, in the main cell, 18 runs: 6 to 31 s each on one H100.", "r²SCAN relaxation, in the large cell, 3 runs: 4 to 6 s each on one H100.", "PBE0 relaxation, in the main cell, 3 runs: 6 to 7 s each on one H100.", "PBE0 band edges, in the primitive cell (12 atoms): 13 s on 32 vCPUs (AMD EPYC).", "HSE06 band edges, in the primitive cell (12 atoms): 33 s on 16 vCPUs (Intel Xeon).", "PBE0 band edges, in the primitive cell (12 atoms): 25 s on 16 vCPUs (Intel Xeon)."]}